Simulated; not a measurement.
{"series": "Ions by the loss of Me from GeMeX2, in the gas", "what_changes": "the ligand X", "about": "These values are gathered from the members' own records, and the series may have further members that aren't given here. A pair of members is compared in the methods that have both. The methods disagree on it if two put it in opposite orders, each by more than any stated margin, and it's otherwise too close to tell if one is within that margin. Signs are counted likewise. A percentage is null where the mean size is within the margin. Agreement between methods doesn't show that they're right.", "quantities": [{"quantity": "the threshold at 0 K of dissociative attachment, with the electron on what is lost, in eV", "methods_and_checks": ["A threshold is the least energy that an electron has to bring for the parts at rest, with no barrier or resonance calculated, and a negative one means that the step gives out energy. Single points in PySCF, in a triple-zeta basis with diffuse functions (quadruple zeta for CCSD(T)), on ωB97X-D3(BJ) structures, with a shared spin–orbit shift and, unless the value is vertical, zero-point energy. A member may never have been made. Each ion has the lowest form that any start reached. Other isomers weren't searched for, and may lie lower. Thresholds of attachment aren't checked against measurements."], "members": [{"member": "e⁻ + GeH2Me → GeH2 + CH3⁻ (X = H)", "ωB97M-V": 2.04, "PBE0-D3(BJ)": 2.3, "r²SCAN-D4": 2.32, "B2GP-PLYP-D3(BJ)": 2.2, "CCSD(T)": 2.09}, {"member": "e⁻ + GeMeF2 → GeF2 + CH3⁻ (X = F)", "ωB97M-V": 0.89, "PBE0-D3(BJ)": 1.15, "r²SCAN-D4": 1.15, "B2GP-PLYP-D3(BJ)": 1.03, "CCSD(T)": 0.93}, {"member": "e⁻ + GeMeCl2 → GeCl2 + CH3⁻ (X = Cl)", "ωB97M-V": 1.16, "PBE0-D3(BJ)": 1.39, "r²SCAN-D4": 1.37, "B2GP-PLYP-D3(BJ)": 1.29, "CCSD(T)": 1.2}, {"member": "e⁻ + GeMeBr2 → GeBr2 + CH3⁻ (X = Br)", "ωB97M-V": 1.23, "PBE0-D3(BJ)": 1.43, "r²SCAN-D4": 1.41, "B2GP-PLYP-D3(BJ)": 1.34, "CCSD(T)": 1.25}, {"member": "e⁻ + GeMeI2 → GeI2 + CH3⁻ (X = I)", "ωB97M-V": 1.37, "PBE0-D3(BJ)": 1.54, "r²SCAN-D4": 1.51, "B2GP-PLYP-D3(BJ)": 1.44, "CCSD(T)": 1.37}, {"member": "e⁻ + GeMe(NH2)2 → Ge(NH2)2 + CH3⁻ (X = NH2, amido)", "ωB97M-V": 0.92, "PBE0-D3(BJ)": 1.17, "r²SCAN-D4": 1.14, "B2GP-PLYP-D3(BJ)": 1.04, "CCSD(T)": 0.95}, {"member": "e⁻ + GeMe(OH)2 → Ge(OH)2 + CH3⁻ (X = OH, hydroxo)", "ωB97M-V": 0.88, "PBE0-D3(BJ)": 1.14, "r²SCAN-D4": 1.11, "B2GP-PLYP-D3(BJ)": 1.01, "CCSD(T)": 0.91}, {"member": "e⁻ + GeMe(OMe)2 → Ge(OMe)2 + CH3⁻ (X = OMe, methoxo)", "ωB97M-V": 0.87, "PBE0-D3(BJ)": 1.12, "r²SCAN-D4": 1.09, "B2GP-PLYP-D3(BJ)": 0.97, "CCSD(T)": 0.9}], "agreement": {"margin": 0.05, "all methods": {"on_each_member's_sign": {"agree": 8, "disagree": 0}, "on_each_pair's_order": {"agree": 21, "disagree": 0, "too_close_to_tell": 7}}, "PBE0-D3(BJ) against ωB97M-V": {"on_each_member's_sign": {"agree": 8, "disagree": 0}, "on_each_pair's_order": {"agree": 21, "disagree": 0, "too_close_to_tell": 7}, "mean_difference": 0.235, "mean_absolute_difference_as_percent_of_the_mean_size": 20.1, "mean_absolute_difference_in_changes_between_members_as_percent_of_their_mean_size": 8.6}, "r²SCAN-D4 against ωB97M-V": {"on_each_member's_sign": {"agree": 8, "disagree": 0}, "on_each_pair's_order": {"agree": 21, "disagree": 0, "too_close_to_tell": 7}, "mean_difference": 0.217, "mean_absolute_difference_as_percent_of_the_mean_size": 18.6, "mean_absolute_difference_in_changes_between_members_as_percent_of_their_mean_size": 12.1}, "B2GP-PLYP-D3(BJ) against ωB97M-V": {"on_each_member's_sign": {"agree": 8, "disagree": 0}, "on_each_pair's_order": {"agree": 21, "disagree": 0, "too_close_to_tell": 7}, "mean_difference": 0.12, "mean_absolute_difference_as_percent_of_the_mean_size": 10.3, "mean_absolute_difference_in_changes_between_members_as_percent_of_their_mean_size": 7.6}, "CCSD(T) against ωB97M-V": {"on_each_member's_sign": {"agree": 8, "disagree": 0}, "on_each_pair's_order": {"agree": 21, "disagree": 0, "too_close_to_tell": 7}, "mean_difference": 0.03, "mean_absolute_difference_as_percent_of_the_mean_size": 2.6, "mean_absolute_difference_in_changes_between_members_as_percent_of_their_mean_size": 4.0}}}, {"quantity": "the threshold at 0 K of dissociative ionisation, in eV", "methods_and_checks": ["A threshold is the least energy that an electron has to bring for the parts at rest, with no barrier or resonance calculated, and a negative one means that the step gives out energy. Single points in PySCF, in a triple-zeta basis with diffuse functions (quadruple zeta for CCSD(T)), on ωB97X-D3(BJ) structures, with a shared spin–orbit shift and, unless the value is vertical, zero-point energy. A member may never have been made. Each ion has the lowest form that any start reached. Other isomers weren't searched for, and may lie lower. The check that follows covers only the members that are marked as within it. On 16 measured thresholds of dissociative ionisation (of halomethanes, three hydrides and three carbonyls), ωB97M-V is off by a mean of 0.25 eV (2.1%), which passes the limit of 3% that was set beforehand, as do its trends."], "members": [{"member": "e⁻ + GeH2Me → GeH2⁺ (as loosely held pieces) + CH3 + 2 e⁻ (X = H)", "note": "GeH2⁺ has 2 stretched or broken Ge–H bonds (2.19 Å) and 1 new H–H contact at a bonding distance (0.77 Å). Without the long bonds, its pieces are Ge (Hirshfeld charge +0.82) and H2 (Hirshfeld charge +0.18). So this value isn't comparable with an intact ion's.", "ωB97M-V": 10.83, "PBE0-D3(BJ)": 11.03, "r²SCAN-D4": 11.09, "B2GP-PLYP-D3(BJ)": 10.9, "CCSD(T)": 11.03}, {"member": "e⁻ + GeMeF2 → GeF2⁺ + CH3 + 2 e⁻ (X = F)", "ωB97M-V": 12.48, "PBE0-D3(BJ)": 12.5, "r²SCAN-D4": 12.39, "B2GP-PLYP-D3(BJ)": 12.49, "CCSD(T)": 12.57}, {"member": "e⁻ + GeMeCl2 → GeCl2⁺ + CH3 + 2 e⁻ (X = Cl)", "ωB97M-V": 11.34, "PBE0-D3(BJ)": 11.34, "r²SCAN-D4": 11.23, "B2GP-PLYP-D3(BJ)": 11.32, "CCSD(T)": 11.41}, {"member": "e⁻ + GeMeBr2 → GeBr2⁺ + CH3 + 2 e⁻ (X = Br)", "ωB97M-V": 10.92, "PBE0-D3(BJ)": 10.89, "r²SCAN-D4": 10.78, "B2GP-PLYP-D3(BJ)": 10.87, "CCSD(T)": 10.96}, {"member": "e⁻ + GeMeI2 → GeI2⁺ (rearranged) + CH3 + 2 e⁻ (X = I)", "note": "GeI2⁺ has 1 new I–I contact at a bonding distance (3.13 Å). So this value isn't comparable with an intact ion's.", "ωB97M-V": 10.33, "PBE0-D3(BJ)": 10.28, "r²SCAN-D4": 10.21, "B2GP-PLYP-D3(BJ)": 10.24, "CCSD(T)": 10.35}, {"member": "e⁻ + GeMe(NH2)2 → Ge(NH2)2⁺ + CH3 + 2 e⁻ (X = NH2, amido)", "ωB97M-V": 9.66, "PBE0-D3(BJ)": 9.64, "r²SCAN-D4": 9.51, "B2GP-PLYP-D3(BJ)": 9.64, "CCSD(T)": 9.74}, {"member": "e⁻ + GeMe(OH)2 → Ge(OH)2⁺ + CH3 + 2 e⁻ (X = OH, hydroxo)", "ωB97M-V": 10.65, "PBE0-D3(BJ)": 10.64, "r²SCAN-D4": 10.5, "B2GP-PLYP-D3(BJ)": 10.64, "CCSD(T)": 10.75}, {"member": "e⁻ + GeMe(OMe)2 → Ge(OMe)2⁺ (rearranged) + CH3 + 2 e⁻ (X = OMe, methoxo)", "note": "Ge(OMe)2⁺ has 1 stretched or broken C–H bond (2.29 Å) and 1 new O–H contact at a bonding distance (0.98 Å). So this value isn't comparable with an intact ion's.", "ωB97M-V": 9.8, "PBE0-D3(BJ)": 9.85, "r²SCAN-D4": 9.78, "B2GP-PLYP-D3(BJ)": 9.83, "CCSD(T)": 9.97}], "agreement": {"margin": 0.05, "all methods": {"on_each_member's_sign": {"agree": 8, "disagree": 0}, "on_each_pair's_order": {"agree": 27, "disagree": 1}}, "PBE0-D3(BJ) against ωB97M-V": {"on_each_member's_sign": {"agree": 8, "disagree": 0}, "on_each_pair's_order": {"agree": 27, "disagree": 1}, "mean_difference": 0.02, "mean_absolute_difference_as_percent_of_the_mean_size": 0.4, "mean_absolute_difference_in_changes_between_members_as_percent_of_their_mean_size": 7.8}, "r²SCAN-D4 against ωB97M-V": {"on_each_member's_sign": {"agree": 8, "disagree": 0}, "on_each_pair's_order": {"agree": 27, "disagree": 1}, "mean_difference": -0.065, "mean_absolute_difference_as_percent_of_the_mean_size": 1.2, "mean_absolute_difference_in_changes_between_members_as_percent_of_their_mean_size": 12.5}, "B2GP-PLYP-D3(BJ) against ωB97M-V": {"on_each_member's_sign": {"agree": 8, "disagree": 0}, "on_each_pair's_order": {"agree": 27, "disagree": 0, "too_close_to_tell": 1}, "mean_difference": -0.01, "mean_absolute_difference_as_percent_of_the_mean_size": 0.3, "mean_absolute_difference_in_changes_between_members_as_percent_of_their_mean_size": 5.5}, "CCSD(T) against ωB97M-V": {"on_each_member's_sign": {"agree": 8, "disagree": 0}, "on_each_pair's_order": {"agree": 27, "disagree": 1}, "mean_difference": 0.0962, "mean_absolute_difference_as_percent_of_the_mean_size": 0.9, "mean_absolute_difference_in_changes_between_members_as_percent_of_their_mean_size": 6.8}}}, {"quantity": "the threshold at 0 K of dissociative attachment, with the electron on what remains, in eV", "methods_and_checks": ["A threshold is the least energy that an electron has to bring for the parts at rest, with no barrier or resonance calculated, and a negative one means that the step gives out energy. Single points in PySCF, in a triple-zeta basis with diffuse functions (quadruple zeta for CCSD(T)), on ωB97X-D3(BJ) structures, with a shared spin–orbit shift and, unless the value is vertical, zero-point energy. A member may never have been made. Each ion has the lowest form that any start reached. Other isomers weren't searched for, and may lie lower. Thresholds of attachment aren't checked against measurements."], "members": [{"member": "e⁻ + GeH2Me → GeH2⁻ + CH3 (X = H)", "ωB97M-V": 1.08, "PBE0-D3(BJ)": 1.07, "r²SCAN-D4": 0.89, "B2GP-PLYP-D3(BJ)": 1.13, "CCSD(T)": 1.08}, {"member": "e⁻ + GeMeF2 → GeF2⁻ + CH3 (X = F)", "ωB97M-V": 0.24, "PBE0-D3(BJ)": 0.26, "r²SCAN-D4": 0.16, "B2GP-PLYP-D3(BJ)": 0.26, "CCSD(T)": 0.27}, {"member": "e⁻ + GeMeCl2 → GeCl2⁻ + CH3 (X = Cl)", "ωB97M-V": -0.2, "PBE0-D3(BJ)": -0.17, "r²SCAN-D4": -0.29, "B2GP-PLYP-D3(BJ)": -0.18, "CCSD(T)": -0.19}, {"member": "e⁻ + GeMeBr2 → GeBr2⁻ + CH3 (X = Br)", "ωB97M-V": -0.33, "PBE0-D3(BJ)": -0.29, "r²SCAN-D4": -0.42, "B2GP-PLYP-D3(BJ)": -0.31, "CCSD(T)": -0.34}, {"member": "e⁻ + GeMeI2 → GeI2⁻ + CH3 (X = I)", "ωB97M-V": -0.48, "PBE0-D3(BJ)": -0.43, "r²SCAN-D4": -0.56, "B2GP-PLYP-D3(BJ)": -0.43, "CCSD(T)": -0.48}, {"member": "e⁻ + GeMe(OH)2 → Ge(OH)2⁻ + CH3 (X = OH, hydroxo)", "ωB97M-V": 0.9, "PBE0-D3(BJ)": 0.92, "r²SCAN-D4": 0.8, "B2GP-PLYP-D3(BJ)": 0.92, "CCSD(T)": 0.91}, {"member": "e⁻ + GeMe(OMe)2 → Ge(OMe)2⁻ + CH3 (X = OMe, methoxo)", "ωB97M-V": 0.72, "PBE0-D3(BJ)": 0.74, "r²SCAN-D4": 0.61, "B2GP-PLYP-D3(BJ)": 0.75, "CCSD(T)": 0.75}], "agreement": {"margin": 0.05, "all methods": {"on_each_member's_sign": {"agree": 7, "disagree": 0}, "on_each_pair's_order": {"agree": 21, "disagree": 0}}, "PBE0-D3(BJ) against ωB97M-V": {"on_each_member's_sign": {"agree": 7, "disagree": 0}, "on_each_pair's_order": {"agree": 21, "disagree": 0}, "mean_difference": 0.0243, "mean_absolute_difference_as_percent_of_the_mean_size": 4.8, "mean_absolute_difference_in_changes_between_members_as_percent_of_their_mean_size": 2.9}, "r²SCAN-D4 against ωB97M-V": {"on_each_member's_sign": {"agree": 7, "disagree": 0}, "on_each_pair's_order": {"agree": 21, "disagree": 0}, "mean_difference": -0.106, "mean_absolute_difference_as_percent_of_the_mean_size": 18.7, "mean_absolute_difference_in_changes_between_members_as_percent_of_their_mean_size": 5.0}, "B2GP-PLYP-D3(BJ) against ωB97M-V": {"on_each_member's_sign": {"agree": 7, "disagree": 0}, "on_each_pair's_order": {"agree": 21, "disagree": 0}, "mean_difference": 0.03, "mean_absolute_difference_as_percent_of_the_mean_size": 5.3, "mean_absolute_difference_in_changes_between_members_as_percent_of_their_mean_size": 2.0}, "CCSD(T) against ωB97M-V": {"on_each_member's_sign": {"agree": 7, "disagree": 0}, "on_each_pair's_order": {"agree": 21, "disagree": 0}, "mean_difference": 0.01, "mean_absolute_difference_as_percent_of_the_mean_size": 2.3, "mean_absolute_difference_in_changes_between_members_as_percent_of_their_mean_size": 2.4}}}]}